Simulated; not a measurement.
{"formula": "ZnC4N2S4O8F12", "space_group": "P2_1/c", "property": "band gap under pressure", "method": {"name": "r²SCAN+rVV10, from cells of slightly less and more volume with the shape and atoms relaxed, at 0 K", "program": "dft", "known_error": "In our tests of r²SCAN on nine mostly stiff crystals without moments, the gap's dE/d ln V was on average 1.0 eV from the measured one and its dE/dP 7 meV per GPa, though a soft crystal's error per GPa can be many times that."}, "notes": ["Its molecules, chains or layers are only weakly bound to one another, so the modulus, and any slope per GPa, is rough.", "The remaining notes are on the crystal's structure and ground state.", "The gap in r²SCAN+rVV10 is typically 20 to 30% too narrow, by our tests."], "caution": "The crystal's structure or ground state is in some doubt; see the notes after the results.", "values": {"gap_slope_with_pressure_meV_per_GPa": 65.1, "gap_slope_with_log_volume_eV": -1.0, "least_direct_gap_slope_with_log_volume_eV": -1.09, "hydrostatic_bulk_modulus_GPa": 15.4}, "structure": {"cell": {"a": 11.306, "b": 5.009, "c": 15.969, "beta": 122.28}, "sites": [["Zn", "2a", 0, 0, 0], ["C", "4e", 0.1792, 0.0479, 0.7772], ["C", "4e", 0.3976, 0.0951, 0.5561], ["N", "4e", 0.2795, 0.0868, 0.6619], ["S", "4e", 0.14, 0.4973, 0.1494], ["S", "4e", 0.3096, 0.1989, 0.1033], ["O", "4e", 0.0182, 0.1706, 0.5862], ["O", "4e", 0.1128, 0.7176, 0.6326], ["O", "4e", 0.1817, 0.11, 0.0121], ["O", "4e", 0.4078, 0.0014, 0.1656], ["F", "4e", 0.0693, -0.0273, 0.7805], ["F", "4e", 0.2065, 0.1966, 0.3017], ["F", "4e", 0.2888, 0.6, 0.3386], ["F", "4e", 0.312, 0.595, 0.9967], ["F", "4e", 0.4306, 0.2438, 0.005], ["F", "4e", 0.5126, 0.511, 0.1306]], "relaxed_in": "r²SCAN+rVV10", "starting_structure": "a measured one from the Crystallography Open Database"}, "ground_state": {"method": "r²SCAN+rVV10", "program": "dft", "energy_above_hull_meV_per_atom": 233, "band_gap_eV": 6.4, "magnetic_order": "none"}, "notes_on_the_results": {"notes": ["With 2% less and more volume (steps of 0.02 in ln V), and the shape and atoms relaxed, the pressure changes by +0.34 and −0.27 GPa, which is a bulk modulus of 15.4 GPa. Each 1% of volume changes a by 0.34%, b by 0.26% and c by 0.46%, and the angles too.", "The r²SCAN+rVV10 gap changes by +21 meV when squeezed and by −19 meV when stretched, so dE/d ln V is −1.00 eV and dE/dP is 65.1 meV per GPa.", "The least direct gap changes by +21 meV when squeezed and by −22 meV when stretched, so its dE/d ln V is −1.09 eV and its dE/dP is 70.9 meV per GPa.", "The remaining notes are on the crystal's structure and ground state.", "The crystal's relaxation moved far from the starting structure.", "Its volume ends 8% smaller than in the measured structure from which it began. The calculation leaves out thermal and zero-point expansion."]}, "run_times": {"this_property": ["r²SCAN+rVV10 relaxation in a fixed cell, 9 runs (62 atoms, 60 k-points): from 29 s (1 step) to 3.0 min (6 steps) on 16 vCPUs (Intel Xeon), summing to 18 min.", "r²SCAN+rVV10 single point with band energies, 3 runs (62 atoms, bands at 49 k-points): from 35 s to 51 s (both of those: 16 k-points) on 16 vCPUs (Intel Xeon), summing to 2.1 min.", "Together these used 5.4 vCPU-hours."]}}